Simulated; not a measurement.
{"material": "amorphous Ti₀.₉Zr₀.₁O₂ on 4H-SiC", "family": "amorphous insulators on GaN and silicon carbide", "design": {"channel": "4H-SiC", "host": "Ti", "guest": "Zr", "share": 0.1, "nitrogen": 0}, "what": "one cell of amorphous Ti₀.₉Zr₀.₁O₂", "formula": "Ti31Zr3O68", "method": "Quenched from the melt with the learned potential PET-MAD, which also gave the vibrations, and relaxed with its cell in r²SCAN (our DFT code). The gap with vibrations is from one snapshot, so its difference from the gap at rest is noisy. A gap is at Γ. It passes over one filled level for every 20 anions, and up to as many empty ones that are spread over fewer than ten atoms. Our DFT code is version 0.2.0, and VASP is version 6.6.1, in our patched build r10. PET-MAD gives forces in two ways, as the gradient of its energy and by a quicker direct prediction, which needn't agree with it. This cell was quenched with the gradient, and the glasses in the method's own check against measurements with the direct forces. The optical permittivity is from r²SCAN in VASP.", "check_against_measurements": {"summary": "Barriers for holes were compared with 18 photoemission values from three groups, mostly of simple oxides on GaN. A change of insulator within one group's values was 0.63 eV off, against 1.03 eV for predicting no change, but among the metal oxides alone it was hardly better than predicting no change. Barriers for electrons failed the same check (1.6 eV off, no better than no change), and oxynitrides, the interface's own dipole and the other properties are unchecked.", "properties": {"barrier for holes": {"bar": "missed, with an error in a change of 0.63 eV, where 0.5 was allowed and predicting no change gives 1.03", "least_change_taken_as_resolved": "0.65 eV"}}, "failed": {"barrier for electrons": "an error in a change of 1.63 eV, against a bar of 0.50 and 1.60 for predicting no change"}}, "known_limit": "Against 12 measured cases on GaN and SiC, ten of this method's conduction edges were within about 0.8 eV, as often high as low. MgO's was about 3 eV too low, and that of an oxide of Al and Ti 1.5 eV too high. So a change in the barrier for electrons between insulators was no better than predicting none.", "caveats": ["By our own rule, a cell is partly crystallised if its cations' strongest Bragg peak is over half a perfect crystal's. Glassy ones have 0.15 to 0.4 of it, and some lie between.", "The hybrid's gaps of these glasses can miss those of real films by about 2 eV either way. Silica's is 9.9 eV against a measured 8.9 (Afanas'ev and Stesmans, 2000), and MgO's barriers on GaN are 2.3 eV for holes and 0.1 for electrons, against a measured 1.2 and 2.8 (Supardan and colleagues, 2019)."], "quench_ps": 14.4, "partly_crystallised": false, "density_g_cm3": 3.406, "optical_permittivity_zz": 4.489, "gap_ev": {"r2scan": 3.396, "hse06": 4.593, "dielectric_dependent_pbe0": 5.098, "dielectric_dependent_pbe0_with_vibrations": 4.671}, "cations": {"Ti": {"anions_around": 5.129, "median_bond_angstrom": 1.9}, "Zr": {"anions_around": 5.667, "median_bond_angstrom": 2.117}}, "largest_force_left_ev_angstrom": 0.059, "structure_from_learned_potential": {"lattice_angstrom": [[11.178, 0.0, 0.0], [0.0, 11.178, 0.0], [0.0, 0.0, 11.178]], "sites_fractional": [["O", 0.4189, 0.5993, 0.5123], ["Ti", 0.0033, 0.1389, 0.6939], ["Ti", 0.5246, 0.0929, 0.4576], ["Ti", 0.9375, 0.6507, 0.3962], ["O", 0.9881, 0.5619, 0.2581], ["O", 0.9728, 0.1132, 0.5167], ["O", 0.1489, 0.9266, 0.5167], ["Ti", 0.5568, 0.0192, 0.7603], ["Ti", 0.6865, 0.6953, 0.2133], ["Zr", 0.7309, 0.7383, 0.8495], ["O", 0.9594, 0.7421, 0.0947], ["O", 0.1439, 0.3642, 0.3824], ["Ti", 0.153, 0.8668, 0.6782], ["Ti", 0.2154, 0.4505, 0.9841], ["O", 0.3047, 0.7949, 0.38], ["O", 0.8009, 0.9433, 0.5121], ["O", 0.9859, 0.1822, 0.2915], ["O", 0.4757, 0.9414, 0.8733], ["Ti", 0.2729, 0.6694, 0.4747], ["O", 0.5093, 0.387, 0.751], ["Ti", 0.7193, 0.4442, 0.0501], ["Ti", 0.9622, 0.9476, 0.5117], ["O", 0.6099, 0.7549, 0.5003], ["O", 0.2873, 0.3819, 0.5804], ["O", 0.1938, 0.1617, 0.1431], ["O", 0.6307, 0.1356, 0.3447], ["O", 0.281, 0.5007, 0.8145], ["O", 0.7681, 0.3503, 0.9157], ["O", 0.278, 0.2737, 0.7714], ["Ti", 0.7333, 0.2731, 0.7665], ["O", 0.7462, 0.0852, 0.1101], ["O", 0.9933, 0.9578, 0.6736], ["Ti", 0.4104, 0.293, 0.6678], ["O", 0.5767, 0.6496, 0.8453], ["O", 0.2388, 0.728, 0.6277], ["O", 0.0679, 0.2842, 0.6236], ["O", 0.3128, 0.7338, 0.8645], ["Ti", 0.3395, 0.875, 0.9458], ["O", 0.1169, 0.6002, 0.9518], ["O", 0.1762, 0.8873, 0.0037], ["O", 0.5056, 0.1661, 0.1187], ["O", 0.6523, 0.1419, 0.8098], ["Ti", 0.168, 0.3897, 0.7028], ["O", 0.3545, 0.2802, 0.2667], ["O", 0.4449, 0.2345, 0.5054], ["O", 0.3022, 0.5537, 0.3171], ["Ti", 0.2816, 0.1082, 0.819], ["O", 0.8258, 0.4507, 0.7023], ["O", 0.065, 0.7587, 0.7668], ["Ti", 0.0432, 0.1212, 0.1558], ["O", 0.2106, 0.1438, 0.4277], ["O", 0.9112, 0.4621, 0.0405], ["Ti", 0.5587, 0.6159, 0.4395], ["O", 0.3281, 0.3334, 0.0051], ["O", 0.8914, 0.2162, 0.7872], ["O", 0.5769, 0.9969, 0.5828], ["O", 0.9656, 0.8064, 0.4168], ["O", 0.7755, 0.871, 0.9583], ["O", 0.116, 0.6106, 0.4345], ["Ti", 0.9412, 0.3268, 0.9386], ["O", 0.97, 0.9706, 0.1273], ["O", 0.1584, 0.9506, 0.2548], ["O", 0.8676, 0.6207, 0.8566], ["O", 0.7167, 0.8525, 0.2027], ["O", 0.7782, 0.6469, 0.332], ["Ti", 0.2958, 0.2762, 0.4132], ["Ti", 0.1475, 0.5084, 0.3015], ["Ti", 0.6988, 0.851, 0.5926], ["Ti", 0.0101, 0.5905, 0.0878], ["O", 0.7044, 0.3407, 0.1726], ["O", 0.8, 0.7308, 0.6721], ["Ti", 0.6474, 0.1856, 0.1888], ["Zr", 0.3549, 0.67, 0.1759], ["O", 0.3551, 0.5612, 0.0356], ["Ti", 0.3476, 0.2105, 0.1067], ["O", 0.4256, 0.1269, 0.7186], ["Ti", 0.7833, 0.4191, 0.5413], ["O", 0.1732, 0.6988, 0.1749], ["O", 0.891, 0.5697, 0.5284], ["Ti", 0.248, 0.9611, 0.3864], ["O", 0.1438, 0.4609, 0.1308], ["O", 0.4061, 0.0147, 0.3857], ["Ti", 0.0195, 0.2525, 0.4323], ["O", 0.3975, 0.8187, 0.0859], ["O", 0.6487, 0.4888, 0.4831], ["O", 0.5306, 0.6519, 0.2699], ["O", 0.9686, 0.2121, 0.0402], ["O", 0.3218, 0.0863, 0.9683], ["O", 0.0922, 0.3704, 0.8826], ["Ti", 0.1833, 0.6496, 0.8073], ["O", 0.2588, 0.9471, 0.7688], ["O", 0.7132, 0.28, 0.6068], ["O", 0.5691, 0.4408, 0.9955], ["Ti", 0.8068, 0.9364, 0.0976], ["Ti", 0.9127, 0.5942, 0.7052], ["Ti", 0.0978, 0.8441, 0.1306], ["O", 0.6623, 0.8848, 0.7506], ["O", 0.8914, 0.3447, 0.442], ["O", 0.7175, 0.6131, 0.0779], ["O", 0.1132, 0.1207, 0.8014], ["O", 0.0782, 0.5339, 0.7024], ["Zr", 0.4659, 0.5213, 0.8804]]}, "structure_after_r2scan": {"lattice_angstrom": [[11.037, -0.16, -0.118], [-0.16, 11.254, -0.233], [-0.118, -0.233, 11.178]], "sites_fractional": [["O", 0.4132, 0.5886, 0.5063], ["Ti", 0.9954, 0.1396, 0.691], ["Ti", 0.5379, 0.0949, 0.4584], ["Ti", 0.9393, 0.6458, 0.3965], ["O", 0.9869, 0.5583, 0.2562], ["O", 0.9679, 0.1082, 0.5126], ["O", 0.156, 0.9264, 0.5201], ["Ti", 0.5554, 0.0182, 0.7582], ["Ti", 0.6876, 0.6989, 0.2194], ["Zr", 0.7279, 0.7413, 0.8463], ["O", 0.9569, 0.7452, 0.0958], ["O", 0.1471, 0.357, 0.3871], ["Ti", 0.148, 0.8595, 0.6732], ["Ti", 0.2174, 0.4526, 0.9872], ["O", 0.31, 0.7907, 0.3764], ["O", 0.7998, 0.9284, 0.4983], ["O", 0.9783, 0.1855, 0.2886], ["O", 0.473, 0.9458, 0.8727], ["Ti", 0.2741, 0.6694, 0.4713], ["O", 0.5265, 0.373, 0.7599], ["Ti", 0.7263, 0.4453, 0.0557], ["Ti", 0.9624, 0.9429, 0.505], ["O", 0.5992, 0.7509, 0.5075], ["O", 0.2957, 0.3705, 0.5865], ["O", 0.1861, 0.1622, 0.1434], ["O", 0.6407, 0.145, 0.347], ["O", 0.2861, 0.5005, 0.8147], ["O", 0.7631, 0.357, 0.9121], ["O", 0.2837, 0.2716, 0.7773], ["Ti", 0.7181, 0.2853, 0.758], ["O", 0.7478, 0.0878, 0.1147], ["O", 0.9888, 0.9521, 0.6673], ["Ti", 0.4143, 0.2818, 0.6727], ["O", 0.576, 0.6437, 0.8509], ["O", 0.2428, 0.7301, 0.6242], ["O", 0.0703, 0.2765, 0.6224], ["O", 0.3094, 0.7394, 0.8637], ["Ti", 0.3392, 0.8805, 0.9496], ["O", 0.1176, 0.6, 0.949], ["O", 0.174, 0.8917, 0.002], ["O", 0.5065, 0.1743, 0.1225], ["O", 0.6479, 0.1481, 0.8035], ["Ti", 0.1724, 0.3867, 0.7066], ["O", 0.356, 0.2811, 0.2716], ["O", 0.4503, 0.2278, 0.5094], ["O", 0.2959, 0.5563, 0.3076], ["Ti", 0.2769, 0.1072, 0.8201], ["O", 0.8201, 0.4557, 0.6996], ["O", 0.0551, 0.7406, 0.7499], ["Ti", 0.0298, 0.1359, 0.1457], ["O", 0.2156, 0.1366, 0.4273], ["O", 0.9149, 0.4686, 0.0329], ["Ti", 0.5547, 0.6102, 0.4367], ["O", 0.3267, 0.3353, 0.012], ["O", 0.8839, 0.2257, 0.777], ["O", 0.5852, 0.9989, 0.5827], ["O", 0.9769, 0.8006, 0.412], ["O", 0.7706, 0.8709, 0.9651], ["O", 0.1171, 0.602, 0.4365], ["Ti", 0.9377, 0.3332, 0.9273], ["O", 0.9717, 0.9773, 0.1277], ["O", 0.1679, 0.9425, 0.2593], ["O", 0.8643, 0.6273, 0.8546], ["O", 0.7223, 0.8563, 0.2137], ["O", 0.7754, 0.6483, 0.3391], ["Ti", 0.3003, 0.2708, 0.418], ["Ti", 0.1444, 0.4958, 0.3031], ["Ti", 0.698, 0.8511, 0.5923], ["Ti", 0.0154, 0.5993, 0.0901], ["O", 0.7182, 0.344, 0.1766], ["O", 0.7988, 0.7348, 0.6718], ["Ti", 0.6524, 0.1926, 0.1925], ["Zr", 0.3532, 0.6813, 0.1795], ["O", 0.3565, 0.5669, 0.0366], ["Ti", 0.3452, 0.213, 0.1089], ["O", 0.4166, 0.1161, 0.7148], ["Ti", 0.7806, 0.4204, 0.542], ["O", 0.1689, 0.7039, 0.1651], ["O", 0.8928, 0.5732, 0.5308], ["Ti", 0.2563, 0.9602, 0.391], ["O", 0.1427, 0.4604, 0.1293], ["O", 0.4183, 0.0119, 0.3828], ["Ti", 0.0165, 0.2499, 0.4359], ["O", 0.3995, 0.8249, 0.0881], ["O", 0.6457, 0.4885, 0.4792], ["O", 0.5288, 0.6542, 0.2705], ["O", 0.9587, 0.2219, 0.0297], ["O", 0.3207, 0.0899, 0.9703], ["O", 0.0953, 0.3708, 0.878], ["Ti", 0.1844, 0.6439, 0.8076], ["O", 0.2469, 0.9444, 0.7735], ["O", 0.704, 0.2799, 0.5968], ["O", 0.5692, 0.4382, 0.0088], ["Ti", 0.8041, 0.9398, 0.1055], ["Ti", 0.9183, 0.6085, 0.7057], ["Ti", 0.0975, 0.8506, 0.1286], ["O", 0.6607, 0.8865, 0.7517], ["O", 0.894, 0.3453, 0.4476], ["O", 0.7234, 0.6125, 0.0877], ["O", 0.1069, 0.1235, 0.8006], ["O", 0.0816, 0.5234, 0.7001], ["Zr", 0.4719, 0.5108, 0.8884]]}, "run_times": ["r²SCAN and HSE06 on the channel's crystal in our DFT code (8 atoms): 8 s on 16 vCPUs (Intel Xeon).", "melt and quench of the insulator on the channel with PET-MAD, 10 runs (276 atoms): 709 to 1,585 s each on 16 vCPUs (AMD EPYC, Intel Xeon).", "r²SCAN relaxation of the stack in our DFT code, 10 runs (372 atoms): 201 to 613 s each on 16 vCPUs (AMD EPYC, Intel Xeon).", "melt, quench and vibrations of the glass with PET-MAD, on its energy's gradient, 6 runs (102 atoms): 3,658 to 3,861 s each on 4 vCPUs (AMD EPYC).", "r²SCAN relaxation of the glass in our DFT code, 6 runs (102 atoms): 208 to 464 s each on 16 vCPUs (AMD EPYC, Intel Xeon).", "levels of the glass in our DFT code, once with HSE06 and twice with dielectric-dependent PBE0, 6 runs (102 atoms): 257 to 1,268 s each on 16 vCPUs (AMD EPYC, Intel Xeon)."]}